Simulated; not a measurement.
{"formula": "Y2Ir5Ga4", "space_group": "Fmmm", "property": "orbital make-up of the electronic states", "method": {"name": "r²SCAN, with Löwdin's projections of the states", "program": "our DFT code", "known_error": "In our tests on 61 crystals, our DFT code and VASP agreed within 0.05 eV on a centre and 1 point on a share nine times in ten, but another choice of orbitals often changes a share by 10 to 60% of itself, and typically moves a centre by 0.1 eV, or by 0.3 for an early metal's d and 0.7 for a metal's p."}, "notes": ["Our DFT code projects the states on free atoms' orbitals, made orthogonal by Löwdin's method, and our own script averages over energy, so counts and shares are approximate.", "A shell's centre is the mean energy of the middle 80% of its filled states, over all its element's atoms, and its marks are the means around their 10% and 90% points. Its count includes its share of the bonds, so a formally empty shell has one too.", "Energies are from the Fermi level, and states are counted down to −12 eV, or −17 for Y 4d, Ga 4s and Ga 4p. A shell may have gaps between its marks, so its centre is a mean and needn't be a level. Weight in a distant band can pull a mark far out, and the centre too.", "Densities of states are of both spins, and are converged to about 5%, except beside narrow peaks and in dips. Those at the Fermi level are averaged over about 0.1 eV, so beside a steep edge they take in its tail.", "The rest of the states lies in shells that aren't named, such as most elements' outer s, or in no orbital, as between the atoms. Most metals' empty p shells aren't projected on, so their neighbours' counts and shares take in part of that weight.", "The d shell of Y is wide enough to take in part of the neighbours' states, so its weight in the filled states and at the Fermi level can be too high.", "These states are calculated without spin–orbit coupling, which would split Ir 5d."], "structure": {"cell": {"a": 5.614, "b": 9.458, "c": 14.898}, "sites": [["Y", "8i", 0, 0, 0.3803], ["Ir", "4a", 0, 0, 0], ["Ir", "8e", 0.25, 0.25, 0], ["Ir", "8f", 0.25, 0.25, 0.25], ["Ga", "16m", 0, 0.1562, 0.131]], "relaxed_in": "r²SCAN", "starting_structure": "a calculated one from the Alexandria database"}, "values": {"filled_shells": {"Y 4d": {"electrons_per_atom": 1.8, "centre_eV": -2.69, "lower_mark_eV": -6.8, "upper_mark_eV": -0.5}, "Ir 5d": {"electrons_per_atom": 8.1, "centre_eV": -2.66, "lower_mark_eV": -5.1, "upper_mark_eV": -0.7}, "Ga 4s": {"electrons_per_atom": 1.1, "centre_eV": -7.27, "lower_mark_eV": -9.4, "upper_mark_eV": -2.8}, "Ga 4p": {"electrons_per_atom": 2.2, "centre_eV": -3.64, "lower_mark_eV": -7.0, "upper_mark_eV": -0.8}}, "states_at_the_fermi_level_per_eV_per_atom": 0.5, "mean_states_per_eV_per_atom_in_ranges_from_the_fermi_level": {"−1.5 to 0 eV": 0.82, "−0.3 to 0 eV": 0.53, "0 to 0.3 eV": 0.37, "0 to 1.5 eV": 0.38}, "shares_at_the_fermi_level_percent": {"Ir 5d": 50, "Ga 4p": 20, "Y 4d": 18, "Ga 4s": 3, "the rest": 9}, "states_at_the_fermi_level_per_eV_per_atom_of_its_element": {"Y 4d": 0.49, "Ir 5d": 0.56, "Ga 4s": 0.036, "Ga 4p": 0.28}}, "ground_state": {"method": "r²SCAN", "program": "our DFT code", "energy_above_hull_meV_per_atom": 75, "magnetic_order": "none"}, "notes_on_the_results": {"notes": ["Within 1.5 eV of the Fermi level the density of states, per eV and atom and averaged over about 0.1 eV, is highest (1.10) at −1.45 eV. Within 1.5 eV of the Fermi level it is lowest (0.26) at +0.30 eV."]}, "run_times": {"this_property": ["Our DFT code, r²SCAN single point with density of states (11 atoms, 8×8×8 k-mesh, 14×14×14 k-mesh for the density of states): 76 s on 16 vCPUs (Intel Xeon)."]}}